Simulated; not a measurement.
{"formula": "Cs2RbInP2", "space_group": "Ibam", "property": "point defect", "of": {"defect": "O on P's site"}, "method": {"name": "HSE06 supercell at one k-point, with the atoms held where r²SCAN+rVV10 left them after a search in PBEsol, and corrected for its size", "program": "VASP 6.6.1, with our DFT code for the band gap and the permittivities, and pydefect 0.10.1 for the correction"}, "notes": ["Charges from +1 to −3 were calculated, in a supercell of 48 atoms whose images lie 10.4 Å apart. There, at one mean-value k-point, away from Γ, VASP relaxed 23 defect structures with PBEsol, and then, with r²SCAN+rVV10, the best at each charge that the defect held. A relaxation stops, often at its first step in the second functional, once it is predicted to gain under 4 meV more in the first or 8 meV in the second, and that gain is counted. One that runs out of steps may have up to 50 meV left. The size correction (after Kumagai and Oba) uses a static permittivity of 9.5 to 14.1 by axis.", "The remaining notes are on the crystal's structure and ground state.", "The gap in r²SCAN+rVV10 is typically 20 to 30% too narrow, by our tests."], "caution": "Some of these results are doubtful; see the notes after them.", "values": {"host_band_gap_eV": 1.55, "stable_charges": null, "transition_levels": [{"charges": "+1/-1", "above_valence_band_eV": null, "below_conduction_band_eV": null}]}, "structure": {"cell": {"a": 7.793, "b": 15.658, "c": 6.931}, "sites": [["Cs", "8j", 0.2345, 0.3218, 0], ["Rb", "4a", 0, 0, 0.25], ["In", "4b", 0.5, 0, 0.25], ["P", "8j", 0.1808, 0.5909, 0]], "relaxed_in": "r²SCAN+rVV10", "starting_structure": "a calculated one from the Alexandria database"}, "ground_state": {"method": "r²SCAN+rVV10", "program": "our DFT code", "energy_above_hull_meV_per_atom": 0, "magnetic_order": "none"}, "notes_on_the_results": {"notes": ["VASP then ran HSE06 on two of the defect's structures and on the perfect cell, with the atoms held. Those are the states that were stable in r²SCAN or might become so, and the hybrid hasn't tested any other charge. The valence-band top is the perfect cell's highest level, moved by r²SCAN's step from its k-point to the true top, and the gap of 1.6 eV is HSE06's by our DFT code.", "As the Fermi level rises through the gap, the defect's charge seems to go from +1 to −1. (+1/−1) isn't settled: at a charge of 0, the search for a trapped electron found only one that has at most a quarter of its orbital on any one atom, and whose depth this method can't give. Whatever that state's energy, the charges +1 and −1 cross 1.45 eV above the valence-band top and 0.11 eV below the conduction-band bottom, so the donor level is at least that deep. The charge of −1 may not be stable at all, since the state at a charge of 0 may lie lower.", "Counting from the valence-band top, the study from r²SCAN+rVV10's energies, in the same gap, has (+1/−1) unsettled at 1.39 eV.", "At a charge of +1, it has 2 In at 2.21 Å, 2 Rb at 3.10 Å and 1 Cs at 3.28 Å, where P had 2 In at 2.65 Å, 2 Rb at 3.35 Å and 2 Cs at 3.51 to 3.68 Å (of which 1 Cs is now 4.50 Å away), and lies 0.8 Å off the site. At a charge of −1, it has 4 Cs at 2.64 to 3.01 Å and 2 Rb at 2.64 to 3.46 Å, where P had 2 In at 2.65 Å, 2 Rb at 3.35 Å and 2 Cs at 3.51 to 3.68 Å (of which 1 Cs is now 5.72 Å away and 2 In are now 4.82 to 5.38 Å away), and lies 3.0 Å off the site, and one Cs atom has moved 0.8 Å towards the defect's site.", "At a charge of −1 it has moved so far that it is really an interstitial beside a vacancy. Only the nearest neighbours are listed, so longer bonds may be left out."], "on_the_method": {"known_error": "Twenty donors' levels were 0.13 eV from measured ones on average, but the eight deeper than 0.1 eV were 0.3 off and the worst 1.2."}}, "run_times": {"this_property": ["Our DFT code, r²SCAN single point, 2 runs (12 atoms): 11 s (24 k-points) and 16 s (96 k-points) on 4 vCPUs (Intel Xeon).", "Our DFT code, r²SCAN single point with band energies, 3 runs (12 atoms): from 14 s (48 k-points, bands at 4 k-points) to 22 s (24 k-points, bands at 30 k-points) on 4 vCPUs (Intel Xeon), summing to 52 s.", "Our DFT code, HSE06 single point with band energies (12 atoms, 32 k-points, bands at 2 k-points): 1.7 min on 16 vCPUs (AMD EPYC).", "Our DFT code, r²SCAN DFPT Γ-point phonons, permittivity and Born charges with their ground state (12 atoms, 48 k-points, further k-points of its own for the field's response): 43 s on 16 vCPUs (AMD EPYC).", "pydefect, finite-size charge corrections, 34 runs: 2 to 5 s each on 4 vCPUs, summing to 1.8 min.", "Its runs, timed or not, include those on the perfect crystal, and the semilocal search for the defect's structures."]}}